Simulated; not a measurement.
{"formula": "BaCaAu2", "space_group": "P4/mmm", "property": "orbital make-up of the electronic states", "method": {"name": "r²SCAN, with Löwdin's projections of the states", "program": "our DFT code", "known_error": "In our tests on 61 crystals, our DFT code and VASP agreed within 0.05 eV on a centre and 1 point on a share nine times in ten, but another choice of orbitals often changes a share by 10 to 60% of itself, and typically moves a centre by 0.1 eV, or by 0.3 for an early metal's d and 0.7 for a metal's p."}, "notes": ["Our DFT code projects the states on free atoms' orbitals, made orthogonal by Löwdin's method, and our own script averages over energy, so counts and shares are approximate.", "A shell's centre is the mean energy of the middle 80% of its filled states, over all its element's atoms, and its marks are the means around their 10% and 90% points. Its count includes its share of the bonds, so a formally empty shell has one too.", "Energies are from the Fermi level, and states are counted down to −12 eV, or −17 for Ba 5p. A shell may have gaps between its marks, so its centre is a mean and needn't be a level. Weight in a distant band can pull a mark far out, and the centre too.", "Densities of states are of both spins, and are converged to about 5%, except beside narrow peaks and in dips. Those at the Fermi level are averaged over about 0.1 eV, so beside a steep edge they take in its tail.", "The rest of the states lies in shells that aren't named, such as most elements' outer s, or in no orbital, as between the atoms. Most metals' empty p shells aren't projected on, so their neighbours' counts and shares take in part of that weight.", "The empty d shells of Ba and Ca are projected on for the shares, and not for the counts.", "The d shells of Ba and Ca are wide enough to take in part of the neighbours' states, so their weight at the Fermi level can be too high.", "These states are calculated without spin–orbit coupling, which would split Au 5d and Ba 5p."], "structure": {"cell": {"a": 3.824, "c": 7.498}, "sites": [["Ba", "1a", 0, 0, 0], ["Ca", "1b", 0, 0, 0.5], ["Au", "2h", 0.5, 0.5, 0.2934]], "relaxed_in": "r²SCAN", "starting_structure": "a calculated one from the Alexandria database"}, "values": {"filled_shells": {"Ba 5p": {"electrons_per_atom": 6.0, "centre_eV": -14.33, "lower_mark_eV": -14.8, "upper_mark_eV": -13.9}, "Au 5d": {"electrons_per_atom": 9.8, "centre_eV": -4.69, "lower_mark_eV": -5.2, "upper_mark_eV": -4.1}}, "states_at_the_fermi_level_per_eV_per_atom": 0.65, "mean_states_per_eV_per_atom_in_ranges_from_the_fermi_level": {"−1.5 to 0 eV": 0.32, "−0.3 to 0 eV": 0.54, "0 to 0.3 eV": 0.8, "0 to 1.5 eV": 0.74}, "shares_at_the_fermi_level_percent": {"Ba 5d": 38, "Ca 3d": 21, "Au 5d": 4, "the rest": 37}, "states_at_the_fermi_level_per_eV_per_atom_of_its_element": {"Ba 5d": 0.98, "Ca 3d": 0.56, "Au 5d": 0.048}}, "ground_state": {"method": "r²SCAN", "program": "our DFT code", "energy_above_hull_meV_per_atom": 45, "magnetic_order": "none"}, "notes_on_the_results": {"notes": ["Within 1.5 eV of the Fermi level the density of states, per eV and atom and averaged over about 0.1 eV, is highest (1.15) at the upper end of that range. Within 1.5 eV of the Fermi level it is lowest (0.076) at the lower end of that range."]}, "run_times": {"this_property": ["Our DFT code, r²SCAN single point with density of states, 2 runs (4 atoms, 405 k-points, 2,601-point k-mesh for the density of states): 23 to 26 s each on 4 vCPUs (Intel Xeon).", "Of these, the runs added for the analysis of the shells (methods run: r²SCAN) used 1.7 vCPU-minutes.", "Of these, the runs added for the analysis of the Fermi level (methods run: r²SCAN) used 92 vCPU-seconds.", "A calculation may also rest on runs that weren't added for it."]}}